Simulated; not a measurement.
{"formula": "SrCaCu4", "space_group": "Immm", "property": "plasma frequency and Fermi velocity", "method": {"name": "r²SCAN", "program": "The DFT code and BoltzTraP2 26.3.1", "known_error": "In our tests on 28 metals, its plasma frequencies missed the measured ones by 13% in the median and were mostly too high, most of all in the magnets Fe and FeSn, at 1.7 and 2.6 times the measured."}, "notes": ["BoltzTraP2 interpolated the bands from 1840 irreducible k-points. The sums over the Fermi surface are at 300 K, without spin–orbit coupling. The plasma frequency is Drude's, unscreened. All electrons are taken to have one mean free path λ, which isn't calculated. Correlations that make electrons heavier are left out."], "values": {"plasma_frequency_eV": 5.27, "rms_fermi_velocity_1e5_m_per_s": 7.69, "resistivity_times_mean_free_path_1e-16_ohm_m2": 14.1, "lowest_plasma_frequency_eV": 4.39, "highest_plasma_frequency_eV": 5.71, "resistivity_times_mean_free_path_along_best_axis_1e-16_ohm_m2": 12.1, "resistivity_times_mean_free_path_along_worst_axis_1e-16_ohm_m2": 19.7}, "structure": {"cell": {"a": 4.184, "b": 7.267, "c": 8.161}, "sites": [["Sr", "2a", 0, 0, 0], ["Ca", "2c", 0.5, 0.5, 0], ["Cu", "8l", 0, 0.3335, 0.2442]], "relaxed_in": "r²SCAN", "starting_structure": "a calculated one from the Alexandria database"}, "ground_state": {"method": "r²SCAN", "program": "dft", "energy_above_hull_meV_per_atom": 57, "magnetic_order": "none"}, "notes_on_the_results": {"notes": ["The plasma frequency is 5.71 eV along a, 5.61 along b and 4.39 along c, with a root mean square of 5.27. On their own k-mesh, these sums have 0.37 states per eV and atom at the Fermi level.", "The resistivity times λ is 12.1 × 10⁻¹⁶ Ω m² along a, 12.5 along b and 19.7 along c, with a harmonic mean of 14.1."]}, "run_times": {"this_property": ["r²SCAN single point with band energies (6 atoms, 360 k-points, bands at 106 k-points): 17 s on 4 vCPUs (AMD EPYC).", "r²SCAN single point with band energies, 7 runs (6 atoms, 360 k-points): from 9 s (bands at 320 k-points) to 14 s (bands at 920 k-points) on 16 vCPUs, summing to 78 s.", "BoltzTraP2, band interpolation and Boltzmann transport, 4 runs (6 atoms, 4 bands): from 5 s (106 irreducible k-points) to 20 s (1,840 irreducible k-points) on 4 vCPUs (AMD EPYC), summing to 40 s.", "Together these used 25 vCPU-minutes."]}}